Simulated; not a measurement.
{"formula": "Sr2Si", "space_group": "Pnma", "property": "point defect", "of": {"defect": "C on Si's site"}, "method": {"name": "r²SCAN supercell at one k-point, searched from several starting structures in PBEsol, corrected for its size, and set against HSE06's band edges", "program": "VASP 6.6.1, with our DFT code for the band edges and the permittivity, and pydefect 0.10.1 for the correction", "known_error": "This sort of defect wasn't checked systematically, but donors' levels deeper than 0.1 eV were 0.4 eV from measured ones on average, and anion vacancies' 0.6 eV; formation energies were 0.5 eV off for Schottky and Frenkel pairs, nearly all in halides, and a like calculation of neutral oxygen vacancies was 0.8 eV off."}, "notes": ["Charges from +4 to −2 were calculated, in a supercell of 48 atoms whose images lie 12.6 Å apart. There, at one mean-value k-point, away from Γ, VASP relaxed 27 defect structures with PBEsol, and then, with r²SCAN, the best at each charge that the defect held. A relaxation stops, often at its first step in the second functional, once it is predicted to gain under 4 meV more in the first or 8 meV in the second, and that gain is counted. One that runs out of steps may have up to 50 meV left. The size correction (after Kumagai and Oba) uses a static permittivity of 22 to 26 by axis.", "Aligned by the mean electrostatic potential, HSE06's valence-band top lies 0.21 eV below r²SCAN's, and its conduction-band bottom 0.01 eV below r²SCAN's, whose gap is 0.61 eV with the supercell's settings. Unless it is said below, a deep level stays put while those edges move, so its depth changes by that edge's shift."], "caution": "Some of these results are doubtful; see the notes after them.", "structure": {"cell": {"a": 8.132, "b": 5.142, "c": 9.58}, "sites": [["Sr", "4c", 0.0187, 0.25, 0.1739], ["Sr", "4c", 0.1506, 0.25, 0.5785], ["Si", "4c", 0.2532, 0.25, 0.8985]], "relaxed_in": "r²SCAN", "starting_structure": "a measured one from the Crystallography Open Database"}, "values": {"host_band_gap_eV": 0.82, "stable_charges": [2, 1, 0], "transition_levels": [{"charges": "+2/+1", "above_valence_band_eV": 0.19, "below_conduction_band_eV": 0.63}, {"charges": "+1/0", "above_valence_band_eV": 0.72, "below_conduction_band_eV": 0.09}], "formation_energy_with_fermi_level_at_valence_band_top_eV": {"+2": 1.26, "+1": 1.45, "0": 2.17, "-1": 3.11, "-2": 4.43}, "formation_energy_with_fermi_level_in_mid_gap_eV": 1.86, "growth_for_these_energies": {"favours_the_defect": "most", "chemical_potentials_from_elements_at_0_K_eV": {"C": -0.29, "Si": -1.39}, "in_equilibrium_with": ["elemental Sr", "solid Sr₂C₃ from our own calculations"]}, "unpaired_electrons": {"+2": 2, "+1": 1, "0": 0}}, "ground_state": {"method": "r²SCAN", "program": "our DFT code", "energy_above_hull_meV_per_atom": 0, "magnetic_order": "none"}, "notes_on_the_results": {"notes": ["No negative state was found to be stable in the gap (though the crossing (0/−1) lies only 0.12 eV inside the conduction band). At a charge of +2 the hole has a wide orbital made of the band's own states, so that hole's energy is counted from the valence-band top, and moves with it from r²SCAN to HSE06.", "At a charge of 0, it has 1 Si at 1.87 Å and 4 Sr at 2.64 to 2.94 Å, where Si had 9 Sr at 3.18 to 3.83 Å (of which 5 Sr are now 5.32 to 5.73 Å away), and lies 3.5 Å off the site. At a charge of +1, with one unpaired electron and 54% of the atoms' spin on one C, it has 1 Si at 1.86 Å and 4 Sr at 2.68 to 2.94 Å, where Si had 9 Sr at 3.18 to 3.83 Å (of which 5 Sr are now 5.34 to 5.72 Å away), and lies 3.5 Å off the site. At a charge of +2, with two unpaired electrons and 46% of the atoms' spin on one C, it has 1 Si at 1.83 Å and 4 Sr at 2.71 to 3.00 Å, where Si had 9 Sr at 3.18 to 3.83 Å (of which 5 Sr are now 5.30 to 5.75 Å away), and lies 3.5 Å off the site.", "The following capture's numbers are only for information, and aren't settled, since a carrier has a wide orbital, which so small a cell confines. At a charge of +2 the defect can capture an electron from the conduction-band bottom, which frees 0.63 eV. The atoms then move, by 1.8 amu^½ Å in mass-weighted distance, and give 0.14 eV to phonons, so the emission peaks at 0.49 eV. Of that relaxation, 0.06 eV is the correction for the cell's size, mostly for the ions' polarisation beyond it. The motion and its forces are only those within the cell. They relax too little within the cell for the phonons' energy to be told from noise, but by a classical estimate the band is 0.20 eV wide at half its height at 300 K. As it came, that energy is 24 meV, for a Huang–Rhys factor of 5.8, which is only for information. The two states' parabolas cross 0.43 eV up, which is the classical barrier to capture without light. Any error in HSE06's gap passes into these energies.", "That near the valence-band top, and at so high a charge, (+2/+1) may not lie in the gap at all, given the error of the correction for the cell's size.", "With the Fermi level at the valence-band top, the formation energy is 2.08 eV at a charge of +4 and 1.30 eV at +3. By these runs those charges are never stable, and in a larger cell the defect may not keep them.", "At a charge of −1 and −2, where it isn't stable, the last carriers may be the band's own, which only so small a cell holds near the defect. Each charge's spin was chosen at a k-point that splits degenerate levels, and in PBEsol unless another came close there, so a higher one may be the true one. At a charge of 0, +1 and +2 it has moved so far that it is really an interstitial beside a vacancy. An electron that might trap itself beside it wasn't sought. Only the nearest neighbours are listed, so longer bonds may be left out.", "The remaining notes are on the crystal's structure and ground state.", "At its size, the gap in r²SCAN is typically 20 to 40% too narrow, by our tests, and can be under half the real one."]}, "run_times": {"this_property": ["Our DFT code, r²SCAN single point (12 atoms, 24 k-points): 4 s on 4 vCPUs (Intel Xeon 6975P-C).", "Our DFT code, HSE06 single point with band energies (12 atoms, 54 k-points, bands at 3 k-points): 86 s on 32 vCPUs (AMD EPYC).", "Our DFT code, r²SCAN single point with band energies (12 atoms, 54 k-points, bands at 4 k-points): 6 s on 4 vCPUs (AMD EPYC 9R45).", "Our DFT code, r²SCAN DFPT Γ-point phonons, permittivity and Born charges with their ground state (12 atoms, 108 k-points, further k-points of its own for the field's response): 5.6 min on 4 vCPUs (Intel Xeon 6975P-C).", "pydefect, finite-size charge corrections, 38 runs: 2 to 4 s each on 4 vCPUs (AMD EPYC), summing to 1.7 min.", "Its runs, timed or not, include those on the perfect crystal, and any on an element, but not those behind its hull of competing phases."]}}